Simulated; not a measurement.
{"formula": "KSc5Se8", "space_group": "C2/m", "property": "orbital make-up of the electronic states", "method": {"name": "r²SCAN+rVV10, with Löwdin's projections of the states", "program": "our DFT code", "known_error": "In our tests on 61 crystals, our DFT code and VASP agreed within 0.05 eV on a centre and 1 point on a share nine times in ten, but another choice of orbitals often changes a share by 10 to 60% of itself, and typically moves a centre by 0.1 eV, or by 0.3 for an early metal's d and 0.7 for a metal's p."}, "notes": ["Our DFT code projects the states on free atoms' orbitals, made orthogonal by Löwdin's method, and our own script averages over energy, so counts and shares are approximate.", "A shell's centre is the mean energy of the middle 80% of its filled states, over all its element's atoms, and its marks are the means around their 10% and 90% points. Its count includes its share of the bonds, so a formally empty shell has one too.", "Energies are from the valence-band top, and states are counted down to −17 eV. A shell may have gaps between its marks, so its centre is a mean and needn't be a level. Weight in a distant band can pull a mark far out, and the centre too.", "The shares of the highest filled and the lowest empty state are means over any states that are degenerate with them. Those within 0.3 eV can differ, since a flatter band nearby can outweigh that state.", "The rest of the states lies in shells that aren't named, such as most elements' outer s, or in no orbital, as between the atoms. Most metals' empty p shells aren't projected on, so their neighbours' counts and shares take in part of that weight.", "The d shell of Sc is wide enough to take in part of the neighbours' states, so its weight in the filled states can be too high.", "These states are calculated without spin–orbit coupling, which would split Se 4p.", "The remaining notes are on the crystal's structure and ground state.", "The gap in r²SCAN+rVV10 is typically 20 to 30% too narrow, by our tests."], "values": {"filled_shells": {"K 3p": {"electrons_per_atom": 6.0, "centre_eV": -14.02, "lower_mark_eV": -14.2, "upper_mark_eV": -14.0}, "Sc 3d": {"electrons_per_atom": 1.6, "centre_eV": null, "lower_mark_eV": null, "upper_mark_eV": -1.1}, "Se 4p": {"electrons_per_atom": 4.8, "centre_eV": -2.2, "lower_mark_eV": -3.8, "upper_mark_eV": -0.9}}, "shares_within_0.3_eV_of_the_valence_band_top_percent": {"Se 4p": 92, "Sc 3d": 6, "the rest": 2}, "shares_within_0.3_eV_of_the_conduction_band_bottom_percent": {"Sc 3d": 85, "Se 4p": 8, "the rest": 7}, "shares_of_the_highest_filled_state_percent": {"Se 4p": 98, "Sc 3d": 1, "the rest": 1}, "shares_of_the_lowest_empty_state_percent": {"Sc 3d": 81, "Se 4p": 8, "the rest": 12}}, "structure": {"cell": {"a": 19.856, "b": 3.87, "c": 9.479, "beta": 104.59}, "sites": [["K", "2a", 0, 0, 0], ["Sc", "2d", 0, 0.5, 0.5], ["Sc", "4i", 0.1551, 0, 0.4623], ["Sc", "4i", 0.2044, 0, 0.8438], ["Se", "4i", 0.0768, 0, 0.6563], ["Se", "4i", 0.2659, 0, 0.347], ["Se", "4i", 0.3339, 0, 0.0042], ["Se", "4i", 0.4183, 0, 0.6914]], "relaxed_in": "r²SCAN+rVV10", "starting_structure": "a calculated one from the Alexandria database"}, "ground_state": {"method": "r²SCAN+rVV10", "program": "our DFT code", "energy_above_hull_meV_per_atom": 5, "magnetic_order": "none"}, "notes_on_the_results": {"notes": ["Part of Sc 3d lies far down, among the s bands, which pull its lower mark down to −8.3 eV, and can pull its centre too, which comes out at −2.41 eV, so neither is given as a value.", "The highest energy at which K 3p holds most of the states is −13.95 eV, and the next band begins 0.55 eV above that."]}, "run_times": {"this_property": ["Our DFT code, r²SCAN+rVV10 single point with density of states (14 atoms, 147 k-points, 1,350-point k-mesh for the density of states): 2.3 min on 16 vCPUs (Intel Xeon)."]}}